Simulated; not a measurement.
{"series": "decomposition of an adsorbed fragment, as the face changes (reaction: SiH₃* → SiH₂* + H*; crystal: Si; cover of the other sites: none; other atom's group: H)", "what_changes": "the face", "about": "These values are gathered from the members' own records, and the series may have further members that aren't given here. A pair of members is compared in the methods that have both. The methods disagree on it if two put it in opposite orders, each by more than any stated margin, and it's otherwise too close to tell if one is within that margin. Signs are counted likewise. A percentage is null where the mean size is within the margin. Agreement between methods doesn't show that they're right.", "quantities": [{"quantity": "the barrier from the lowest earlier minimum on the surface to the saddle, in eV", "methods_and_checks": ["Plane-wave PAW DFT on slabs in the DFT code, with no zero-point terms. A learned potential proposed the structures, r²SCAN+rVV10 converged them, and any other method is a single point on those. This sort of step missed our check against measurements. Against a barrier that we estimated from the measured lifetime of SiH₃ on Si(001) and an assumed prefactor, with zero-point terms added and the lowest of our mechanisms, r²SCAN+rVV10 was 0.34 eV too low (36% of its size). On the same structures the error was 0.34 eV (37%) in HSE06-D3(BJ), 0.53 eV (56%) in rev-vdW-DF2, 0.40 eV (43%) in RPBE. RPBE has no dispersion term, so can put a state that dispersion binds, as it does a large adsorbed molecule, far too high. The methods' agreement is therefore also counted without it."], "members": [{"member": "(001)-2×1 with rebonded SB steps, at two neighbouring rebonded atoms at a step's foot (Si–SiH₃ and Si–H)", "note": "Its own record lists a doubt. In one of its states a bare dimer is flat, and the methods disagree on what that costs.", "r²SCAN+rVV10": 0.78, "HSE06-D3(BJ)": 0.86, "rev-vdW-DF2": 0.8, "RPBE": 0.84}, {"member": "(001)-2×1, at the two atoms of one dimer (Si–SiH₃ and Si–H)", "note": "Its own record lists a doubt. In one of its states a bare dimer is flat, and the methods disagree on what that costs.", "r²SCAN+rVV10": 0.84, "HSE06-D3(BJ)": 0.94, "rev-vdW-DF2": 0.98, "RPBE": 1.14}], "agreement": {"margin": 0.03, "all methods but RPBE": {"on_each_member's_sign": {"agree": 2, "disagree": 0}, "on_each_pair's_order": {"agree": 1, "disagree": 0}}, "all methods": {"on_each_member's_sign": {"agree": 2, "disagree": 0}, "on_each_pair's_order": {"agree": 1, "disagree": 0}}, "HSE06-D3(BJ) against r²SCAN+rVV10": {"on_each_member's_sign": {"agree": 2, "disagree": 0}, "on_each_pair's_order": {"agree": 1, "disagree": 0}, "mean_difference": 0.09, "mean_absolute_difference_as_percent_of_the_mean_size": 11.1, "mean_absolute_difference_in_changes_between_members_as_percent_of_their_mean_size": 33.3}, "rev-vdW-DF2 against r²SCAN+rVV10": {"on_each_member's_sign": {"agree": 2, "disagree": 0}, "on_each_pair's_order": {"agree": 1, "disagree": 0}, "mean_difference": 0.08, "mean_absolute_difference_as_percent_of_the_mean_size": 9.9, "mean_absolute_difference_in_changes_between_members_as_percent_of_their_mean_size": 200.0}, "RPBE against r²SCAN+rVV10": {"on_each_member's_sign": {"agree": 2, "disagree": 0}, "on_each_pair's_order": {"agree": 1, "disagree": 0}, "mean_difference": 0.18, "mean_absolute_difference_as_percent_of_the_mean_size": 22.2, "mean_absolute_difference_in_changes_between_members_as_percent_of_their_mean_size": 400.0}}}, {"quantity": "the largest rise on the whole way from the reactants to the products, any desorption included, in eV", "methods_and_checks": ["Plane-wave PAW DFT on slabs in the DFT code, with no zero-point terms. A learned potential proposed the structures, r²SCAN+rVV10 converged them, and any other method is a single point on those. This sort of step missed our check against measurements. Against a barrier that we estimated from the measured lifetime of SiH₃ on Si(001) and an assumed prefactor, with zero-point terms added and the lowest of our mechanisms, r²SCAN+rVV10 was 0.34 eV too low (36% of its size). On the same structures the error was 0.34 eV (37%) in HSE06-D3(BJ), 0.53 eV (56%) in rev-vdW-DF2, 0.40 eV (43%) in RPBE. RPBE has no dispersion term, so can put a state that dispersion binds, as it does a large adsorbed molecule, far too high. The methods' agreement is therefore also counted without it."], "members": [{"member": "(001)-2×1 with rebonded SB steps, at two neighbouring rebonded atoms at a step's foot (Si–SiH₃ and Si–H)", "note": "Its own record lists a doubt. In one of its states a bare dimer is flat, and the methods disagree on what that costs.", "r²SCAN+rVV10": 0.78, "HSE06-D3(BJ)": 0.86, "rev-vdW-DF2": 0.8, "RPBE": 0.84}, {"member": "(001)-2×1, at the two atoms of one dimer (Si–SiH₃ and Si–H)", "note": "Its own record lists a doubt. In one of its states a bare dimer is flat, and the methods disagree on what that costs.", "r²SCAN+rVV10": 0.84, "HSE06-D3(BJ)": 0.94, "rev-vdW-DF2": 0.98, "RPBE": 1.14}], "agreement": {"margin": 0.03, "all methods but RPBE": {"on_each_member's_sign": {"agree": 2, "disagree": 0}, "on_each_pair's_order": {"agree": 1, "disagree": 0}}, "all methods": {"on_each_member's_sign": {"agree": 2, "disagree": 0}, "on_each_pair's_order": {"agree": 1, "disagree": 0}}, "HSE06-D3(BJ) against r²SCAN+rVV10": {"on_each_member's_sign": {"agree": 2, "disagree": 0}, "on_each_pair's_order": {"agree": 1, "disagree": 0}, "mean_difference": 0.09, "mean_absolute_difference_as_percent_of_the_mean_size": 11.1, "mean_absolute_difference_in_changes_between_members_as_percent_of_their_mean_size": 33.3}, "rev-vdW-DF2 against r²SCAN+rVV10": {"on_each_member's_sign": {"agree": 2, "disagree": 0}, "on_each_pair's_order": {"agree": 1, "disagree": 0}, "mean_difference": 0.08, "mean_absolute_difference_as_percent_of_the_mean_size": 9.9, "mean_absolute_difference_in_changes_between_members_as_percent_of_their_mean_size": 200.0}, "RPBE against r²SCAN+rVV10": {"on_each_member's_sign": {"agree": 2, "disagree": 0}, "on_each_pair's_order": {"agree": 1, "disagree": 0}, "mean_difference": 0.18, "mean_absolute_difference_as_percent_of_the_mean_size": 22.2, "mean_absolute_difference_in_changes_between_members_as_percent_of_their_mean_size": 400.0}}}, {"quantity": "the reaction energy, in eV", "methods_and_checks": ["Plane-wave PAW DFT on slabs in the DFT code, with no zero-point terms. A learned potential proposed the structures, r²SCAN+rVV10 converged them, and any other method is a single point on those. This sort of step missed our check against measurements. Against a barrier that we estimated from the measured lifetime of SiH₃ on Si(001) and an assumed prefactor, with zero-point terms added and the lowest of our mechanisms, r²SCAN+rVV10 was 0.34 eV too low (36% of its size). On the same structures the error was 0.34 eV (37%) in HSE06-D3(BJ), 0.53 eV (56%) in rev-vdW-DF2, 0.40 eV (43%) in RPBE. RPBE has no dispersion term, so can put a state that dispersion binds, as it does a large adsorbed molecule, far too high. The methods' agreement is therefore also counted without it."], "members": [{"member": "(001)-2×1 with rebonded SB steps, at two neighbouring rebonded atoms at a step's foot (Si–SiH₃ and Si–H)", "note": "Its own record lists a doubt. In one of its states a bare dimer is flat, and the methods disagree on what that costs. In HSE06-D3(BJ) another of its products lies lower.", "r²SCAN+rVV10": -0.77, "HSE06-D3(BJ)": -0.7, "rev-vdW-DF2": -0.57, "RPBE": -0.59}, {"member": "(001)-2×1, at the two atoms of one dimer (Si–SiH₃ and Si–H)", "note": "Its own record lists a doubt. In one of its states a bare dimer is flat, and the methods disagree on what that costs.", "r²SCAN+rVV10": -0.9, "HSE06-D3(BJ)": -0.84, "rev-vdW-DF2": -0.76, "RPBE": -0.67}], "agreement": {"margin": 0.03, "all methods but RPBE": {"on_each_member's_sign": {"agree": 2, "disagree": 0}, "on_each_pair's_order": {"agree": 1, "disagree": 0}}, "all methods": {"on_each_member's_sign": {"agree": 2, "disagree": 0}, "on_each_pair's_order": {"agree": 1, "disagree": 0}}, "HSE06-D3(BJ) against r²SCAN+rVV10": {"on_each_member's_sign": {"agree": 2, "disagree": 0}, "on_each_pair's_order": {"agree": 1, "disagree": 0}, "mean_difference": 0.065, "mean_absolute_difference_as_percent_of_the_mean_size": 7.8, "mean_absolute_difference_in_changes_between_members_as_percent_of_their_mean_size": 7.7}, "rev-vdW-DF2 against r²SCAN+rVV10": {"on_each_member's_sign": {"agree": 2, "disagree": 0}, "on_each_pair's_order": {"agree": 1, "disagree": 0}, "mean_difference": 0.17, "mean_absolute_difference_as_percent_of_the_mean_size": 20.4, "mean_absolute_difference_in_changes_between_members_as_percent_of_their_mean_size": 46.2}, "RPBE against r²SCAN+rVV10": {"on_each_member's_sign": {"agree": 2, "disagree": 0}, "on_each_pair's_order": {"agree": 1, "disagree": 0}, "mean_difference": 0.205, "mean_absolute_difference_as_percent_of_the_mean_size": 24.6, "mean_absolute_difference_in_changes_between_members_as_percent_of_their_mean_size": 38.5}}}]}